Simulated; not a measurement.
{"formula": "SrFeGe3", "space_group": "I4mm", "property": "relaxed structure and formation energy", "method": {"name": "r²SCAN", "program": "dft", "known_error": "On magnetic metals in our tests, it missed measured formation enthalpies by 0.08 eV per atom and volumes by 2% on average. Its competing phases and elements may have used any of our builds. Put on one zero, their energies agreed within 0.13 meV per atom in nine of ten, but about one magnetic run in fifty ended in another state."}, "notes": ["A learned potential took the relaxation's first steps, and DFT finished it. No distortion of lower symmetry was looked for, except any that an order of spins or orbitals brings, so the crystal may be unstable against one.", "The hull is built from a list of measured and predicted phases of these elements, in the same method. Most of those were relaxed by a learned potential and then loosely by DFT, which in a few left the potential's cell as it was.", "In our tests the cohesive energies of 22 transition metals missed by 0.4 eV per atom on average, and a compound carries its elements' errors in proportion.", "The states at the Fermi level are averaged over about 0.1 eV.", "A label such as Ge1 counts that element's sites, in the structure's order.", "Our list of phases has no other structure of this formula, so none was compared.", "r²SCAN puts the magnetic metals Cr, Fe and Co too low in energy beside many of their compounds, so one that has been made can seem unstable, most of all where that element is among its competing phases. In our tests, the formation energies of CoSb, Co₂P, Zr₂Co, HfCo₂, FeGe, FeSi and Cr₃Si lay about 0.1 to 0.2 eV per atom above measured ones, but those of Pt's alloys with Cr or Fe (CrPt₃, FePt, FePt₃ and Fe₃Pt) lay about as far below.", "r²SCAN can give a metal moments that are too large, or that the real one lacks, and can choose the wrong order."], "values": {"formation_energy_eV_per_atom": -0.221, "energy_above_hull_meV_per_atom": 142, "cohesive_energy_eV_per_atom": 3.84, "band_gap_eV": 0.0, "states_at_fermi_level_per_eV_per_atom": 0.34, "unenhanced_sommerfeld_coefficient_mJ_per_K2_per_mol_of_atoms": 0.81, "density_g_per_cm3": 6.02, "volume_Å3_per_atom": 19.93, "magnetic_order": "antiferromagnetic", "kind_of_order_is_decided_in_this_method": true, "net_moment_μB_per_formula_unit": 0.0, "dimensions_of_bonding": 3, "is_polar": true, "nearest_neighbours_Å": {"Fe–Ge": 2.39, "Sr–Ge": 3.26}, "neighbours": {"Sr": "12 Ge (4 at 3.26, 4 at 3.32 and 4 at 3.39 Å) and 5 Fe (1 at 3.48 and 4 at 3.51 Å)", "Fe": "5 Ge (1 at 2.39 and 4 at 2.45 Å) and 5 Sr (1 at 3.48 and 4 at 3.51 Å)", "Ge1": "1 Fe at 2.39 Å, 4 Ge at 2.75 Å and 4 Sr at 3.26 Å", "Ge2": "2 Fe at 2.45 Å (131° apart), 2 Ge at 2.75 Å and 4 Sr (2 at 3.32 and 2 at 3.39 Å) [4 more Ge at 3.15 Å]"}, "lowest_mixture_of_other_formulas": [{"formula": "SrGe2", "space_group": "P-3m1", "share_of_atoms": 0.6, "formation_energy_eV_per_atom": -0.572, "structure_is_from": "the Materials Project"}, {"formula": "Fe3Ge", "space_group": "Pm-3m", "share_of_atoms": 0.267, "formation_energy_eV_per_atom": -0.075, "structure_is_from": "the Materials Project"}, {"formula": "Ge", "share_of_atoms": 0.133}], "energy_above_that_mixture_meV_per_atom": 142}, "structure": {"cell": {"a": 4.454, "c": 10.042}, "sites": [["Sr", "2a", 0, 0, 0], ["Fe", "2a", 0, 0, 0.3461], ["Ge", "2a", 0, 0, 0.5846], ["Ge", "4b", 0, 0.5, 0.2454]], "relaxed_in": "r²SCAN", "before_relaxation": {"source": "a calculated one from the Alexandria database", "space_group": "I4mm", "cell": {"a": 4.434, "c": 10.006}, "sites": [["Sr", "2a", 0, 0, 0], ["Fe", "2a", 0, 0, 0.3412], ["Ge", "2a", 0, 0, 0.5719], ["Ge", "4b", 0, 0.5, 0.2513]]}}, "notes_on_the_results": {"notes": ["The formation energy is relative to fcc Sr (ferromagnetic in r²SCAN, unlike the real metal; the moments lower that metal by about 8 meV per Sr atom), ferromagnetic bcc Fe and diamond Ge.", "Against the structure on which the magnetic orders were first compared, the lowest one's relaxation shifts atoms by up to 0.07 Å."]}, "run_times": {"relaxation_and_ground_state": ["The learned potential PET-OMat, first guess at the structure, which DFT may not use (5 atoms): 8 s on 4 vCPUs (AMD EPYC).", "r²SCAN single point, 13 runs: from 7 s (5 atoms, 400 k-points, light settings) to 34 s (10 atoms, 216 k-points, spin-polarised, light settings) on 4 vCPUs (AMD EPYC), summing to 3.5 min.", "r²SCAN single point, 5 runs (spin-polarised): from 13 s (10 atoms, 144 k-points, light settings) to 52 s (20 atoms, 256 k-points) on 16 vCPUs (AMD EPYC), summing to 1.9 min.", "r²SCAN relaxation (5 atoms, 400 k-points, spin-polarised, 5 steps): 24 s on 4 vCPUs (AMD EPYC).", "r²SCAN relaxation, 2 runs (spin-polarised, 6 steps): 18 s (10 atoms, 196 k-points) and 33 s (20 atoms, 98 k-points) on 16 vCPUs (AMD EPYC).", "r²SCAN single point with band energies (10 atoms, 512 k-points, bands at 115 k-points, spin-polarised): 28 s on 16 vCPUs (AMD EPYC).", "Together these used 68 vCPU-minutes."]}}